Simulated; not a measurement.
{"formula": "Rb2KRuOF5", "space_group": "I4mm", "property": "orbital make-up of the electronic states", "method": {"name": "r²SCAN, with Löwdin's projections of the states", "program": "our DFT code", "known_error": "In our tests on 61 crystals, our DFT code and VASP agreed within 0.05 eV on a centre and 1 point on a share nine times in ten, but another choice of orbitals often changes a share by 10 to 60% of itself, and typically moves a centre by 0.1 eV, or by 0.3 for an early metal's d and 0.7 for a metal's p."}, "notes": ["Our DFT code projects the states on free atoms' orbitals, made orthogonal by Löwdin's method, and our own script averages over energy, so counts and shares are approximate.", "A shell's centre is the mean energy of the middle 80% of its filled states, over all its element's atoms, and its marks are the means around their 10% and 90% points. Its count includes its share of the bonds, so a formally empty shell has one too.", "What a shell has below the lowest energy that is counted, as in the 2s bands of N, O and F, is left out, so its count can be short.", "Energies are from the valence-band top, and states are counted down to −12 eV, or −17 for Rb 4p and K 3p. A shell may have gaps between its marks, so its centre is a mean and needn't be a level. Weight in a distant band can pull a mark far out, and the centre too.", "The shares of the highest filled and the lowest empty state are means over any states that are degenerate with them. Those within 0.3 eV can differ, since a flatter band nearby can outweigh that state.", "The rest of the states lies in shells that aren't named, such as most elements' outer s, or in no orbital, as between the atoms. Most metals' empty p shells aren't projected on, so their neighbours' counts and shares take in part of that weight.", "These states are calculated without spin–orbit coupling, which would split Rb 4p.", "The remaining notes are on the crystal's structure and ground state.", "r²SCAN can choose the wrong magnetic order, or give one to a crystal that really has none."], "caution": "The crystal's structure or ground state is in some doubt; see the notes after the results.", "structure": {"cell": {"a": 6.333, "c": 8.867}, "sites": [["Rb", "4b", 0, 0.5, 0], ["K", "2a", 0, 0, 0.2475], ["Ru", "2a", 0, 0, 0.7596], ["O", "2a", 0, 0, 0.9592], ["F", "2a", 0, 0, 0.5292], ["F", "8c", 0.2225, 0.2225, 0.7468]], "relaxed_in": "r²SCAN", "starting_structure": "a calculated one from the Open Quantum Materials Database"}, "values": {"filled_shells": {"Rb 4p": {"electrons_per_atom": 6.0, "centre_eV": -10.7, "lower_mark_eV": -10.8, "upper_mark_eV": -10.6}, "K 3p": {"electrons_per_atom": 6.0, "centre_eV": -12.65, "lower_mark_eV": -12.7, "upper_mark_eV": -12.4}, "Ru 4d": {"electrons_per_atom": 5.8, "centre_eV": -3.28, "lower_mark_eV": -6.5, "upper_mark_eV": -0.2}, "O 2p": {"electrons_per_atom": 4.8, "centre_eV": -3.32, "lower_mark_eV": -5.7, "upper_mark_eV": -0.9}, "F 2p": {"electrons_per_atom": 5.7, "centre_eV": -4.83, "lower_mark_eV": -6.3, "upper_mark_eV": -3.7}}, "shares_within_0.3_eV_of_the_valence_band_top_percent": {"Ru 4d": 78, "F 2p": 20, "the rest": 2}, "shares_within_0.3_eV_of_the_conduction_band_bottom_percent": {"Ru 4d": 62, "O 2p": 27, "F 2p": 7, "the rest": 4}, "shares_of_the_highest_filled_state_percent": {"Ru 4d": 78, "F 2p": 21, "the rest": 1}, "shares_of_the_lowest_empty_state_percent": {"Ru 4d": 63, "O 2p": 25, "F 2p": 7, "the rest": 6}}, "ground_state": {"method": "r²SCAN", "program": "our DFT code", "energy_above_hull_meV_per_atom": 9, "magnetic_order": "antiferromagnetic"}, "notes_on_the_results": {"notes": ["The highest energy at which Rb 4p holds most of the states is −10.59 eV, and the next band begins 3.80 eV above that. The highest energy at which K 3p holds most of the states is −12.54 eV, and the next band begins 1.65 eV above that.", "The remaining notes are on the crystal's structure and ground state.", "Without a U, the gap in r²SCAN of a compound with moments on an open d shell can be several times too narrow.", "The ground state leaves out spin–orbit coupling, which is strong on Ru, and can change or remove the moments, and with them the order and any gap."]}, "run_times": {"this_property": ["Our DFT code, r²SCAN single point with density of states (20 atoms, 48 k-points, 567-point k-mesh for the density of states, spin-polarised): 66 s on 16 vCPUs (Intel Xeon)."]}}